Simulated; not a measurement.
{"material": "amorphous As₃₃Ag₁₇S₅₀", "family": "infrared chalcogenide glasses", "design": {"base": "S", "second": "Ag", "second_percent": 17, "third": "As", "third_percent": 33, "fourth": null, "fourth_percent": 0}, "nominal_atomic_percent": {"Ag": 17.0, "As": 33.0, "S": 50.0}, "method": "One cell of this glass, which learned potentials quenched from the melt and DFT then relaxed. One cell's values scatter about the glass's. The melts were cooled under a load, which was chosen to bring six trial glasses near their measured densities. So fast a quench leaves more disorder than a real glass has, and the composition may really crystallise or unmix. VASP then calculated the cells in r²SCAN+rVV10 at one k-point, without spin. A cell counts as relaxed if no force is over 0.15 eV/Å. A learned potential proposes how the ions follow a strain or a field, and directions in which it slides are pinned. That can leave one cell's modulus a fifth too high. The moduli are Voigt's averages, an upper bound. Neighbours are counted within 0.4 Å of the sum of their covalent radii but not across four-membered rings, and their means are over the atoms. The mean bond length averages each kind of bond's median. The formation energy is from the elements' crystals and molecules, whose runs had their own cutoff and k-meshes, with no correction. The electrons' responses are plain r²SCAN's. The spectrum is of independent electrons on a finer mesh, with the empty bands raised by HSE06's shift. Tauc's line is fitted where α is 100,000 to 400,000 per cm. The index is at 1550 nm, from that spectrum alone. The index leaves out the defects' absorption, below the Tauc gap or under 0.25 eV in r²SCAN. A nearly gapless cell's index can be a fifth from the others'.", "check_against_measurements": {"summary": "Against measurements on chalcogenide films and glasses, this method's mean error, and its root-mean-square error in a change, were: density 3% low and 4% (32 cases, and 1 with no value); Young's modulus 14% low and 20% (32 cases); index 7% high and 11% (18 cases); dielectric constant κ 4% high and 24% (8 cases, and 2 with no value); Tauc gap 22% low and 29% (27 cases). Over amorphous materials of all sorts, they were 1% high and 2% for 50 bond lengths, and 1% high and 13% for 53 coordination numbers. Between like materials the Tauc gap did no better than predicting no change. There were too few cases to judge dielectric constant κ. No formation energy or thermal conductivity was compared.", "properties": {"density": {"bar": "met", "least_change_taken_as_resolved": "10%"}, "Young's modulus": {"bar": "missed, with an error in a change of 20%, against a bar of 13% and 44% for predicting no change", "least_change_taken_as_resolved": "22%"}, "refractive index": {"bar": "missed, with an error in a change of 11%, against a bar of 3.5% and 22% for predicting no change", "least_change_taken_as_resolved": "13%"}, "mean bond length": {"bar": "missed, with an error in a change of 2.7% among films, against a bar of 2% and 22% for predicting no change", "least_change_taken_as_resolved": "4%"}, "mean coordination number": {"bar": "missed, with an error in a change of 13% (15% among films), against a bar of 10% and 69% for predicting no change", "least_change_taken_as_resolved": "17%"}}, "failed": {"Tauc gap, between like materials": "an error in a change of 29%, against a bar of 9% and 24% for predicting no change"}}, "atoms_in_the_cell": {"Ag": 17, "As": 33, "S": 50}, "density_g_per_cm3": 4.279, "youngs_modulus_gpa": 30.486, "mean_coordination": 3.32, "mean_bond_length_angstrom": 2.457, "formation_energy_ev_per_atom": -0.05, "refractive_index": 2.944, "tauc_gap_ev": 1.359, "bulk_modulus_gpa": 27.632, "shear_modulus_gpa": 11.582, "hse06_gap_between_levels_at_gamma_ev": 0.534, "failures": ["It gave no response to a field. Its gap in r²SCAN is under 0.25 eV, which is too narrow for a finite field."], "structure_from_the_learned_potential": {"cubic_cell_side_angstrom": 13.094, "positions_angstrom": {"Ag": [[9.775, 8.492, 8.049], [1.86, 6.776, 2.389], [11.162, 6.789, 2.097], [4.354, 3.838, 12.398], [9.699, 5.624, 6.862], [12.005, 3.821, 9.701], [7.262, 11.083, 9.323], [4.611, 5.059, 2.576], [2.337, 3.601, 8.698], [12.217, 10.085, 6.714], [8.933, 7.741, 3.651], [11.251, 0.623, 2.959], [3.129, 0.409, 9.525], [2.665, 7.761, 9.179], [3.604, 3.763, 6.176], [1.168, 10.071, 10.595], [5.713, 9.05, 3.406]], "As": [[10.35, 12.874, 6.129], [12.499, 1.97, 6.938], [6.119, 5.274, 8.95], [4.961, 0.051, 11.629], [10.585, 12.458, 9.925], [0.522, 2.38, 11.836], [12.685, 7.18, 5.217], [7.908, 0.29, 0.084], [10.657, 4.572, 11.948], [0.492, 4.01, 4.232], [7.707, 12.48, 3.712], [5.671, 1.891, 8.382], [12.083, 7.768, 11.713], [1.55, 1.517, 1.921], [10.137, 2.891, 7.237], [2.455, 10.404, 4.085], [2.789, 7.597, 5.907], [6.156, 7.333, 6.122], [5.728, 1.53, 0.401], [9.721, 10.223, 1.779], [8.578, 3.613, 3.897], [8.448, 5.919, 11.547], [4.424, 11.25, 6.734], [3.57, 7.966, 0.076], [10.387, 2.945, 0.739], [0.039, 11.157, 1.74], [12.922, 6.766, 9.515], [10.515, 10.159, 11.04], [5.21, 1.773, 3.97], [1.363, 12.47, 4.885], [5.012, 10.093, 10.542], [0.676, 1.165, 9.714], [6.638, 6.385, 1.62]], "S": [[4.374, 7.868, 10.996], [3.907, 1.318, 7.149], [10.782, 8.296, 5.646], [3.292, 5.942, 7.353], [7.522, 10.87, 2.138], [3.895, 7.153, 4.007], [8.724, 1.302, 6.365], [4.4, 2.955, 9.991], [2.487, 1.826, 12.982], [4.547, 11.22, 4.371], [0.825, 11.908, 6.919], [5.743, 8.303, 0.938], [10.208, 2.108, 9.285], [12.824, 12.298, 10.274], [11.673, 5.241, 4.398], [1.16, 4.252, 10.889], [12.611, 2.013, 4.622], [9.333, 4.55, 1.954], [8.671, 9.265, 10.266], [9.341, 11.36, 4.845], [8.899, 0.845, 2.477], [3.234, 10.963, 9.541], [7.086, 0.095, 10.854], [6.514, 3.297, 2.873], [3.162, 5.81, 0.462], [4.447, 8.828, 7.06], [6.718, 5.152, 12.844], [12.133, 5.861, 13.016], [0.371, 8.666, 8.511], [0.316, 3.953, 7.244], [7.959, 4.393, 9.978], [7.412, 8.925, 5.336], [12.903, 0.235, 0.971], [10.09, 11.388, 12.889], [9.247, 8.17, 1.165], [10.084, 11.449, 7.94], [13.081, 8.078, 3.198], [8.944, 2.083, 12.326], [0.685, 8.774, 12.631], [4.895, 0.39, 2.127], [2.3, 11.023, 1.923], [6.479, 11.734, 7.093], [10.776, 6.227, 9.056], [3.427, 3.107, 3.778], [0.437, 3.535, 1.954], [6.345, 3.81, 7.222], [7.297, 7.055, 8.065], [8.209, 5.586, 4.854], [4.899, 11.081, 12.59], [12.577, 11.577, 3.925]]}}, "structure_relaxed_by_dft": {"cubic_cell_side_angstrom": 13.186, "positions_angstrom": {"Ag": [[9.799, 8.225, 8.026], [1.797, 6.834, 2.388], [11.184, 6.672, 2.131], [4.46, 3.699, 12.64], [10.073, 5.487, 6.801], [12.157, 3.728, 9.67], [7.365, 11.162, 9.39], [4.712, 5.058, 2.377], [2.351, 3.263, 8.625], [12.264, 10.317, 6.691], [9.038, 7.706, 3.931], [11.25, 0.489, 2.826], [3.294, 0.465, 10.14], [2.702, 8.069, 9.167], [3.672, 4.021, 6.073], [1.116, 10.177, 10.629], [5.441, 9.044, 3.468]], "As": [[10.368, 12.913, 6.12], [12.57, 1.882, 6.874], [6.237, 5.277, 9.053], [5.279, 0.024, 11.774], [10.605, 12.834, 9.941], [0.645, 2.392, 11.888], [12.78, 7.409, 5.156], [8.16, 0.255, 0.193], [10.813, 4.511, 12.038], [0.464, 4.069, 4.36], [7.716, 12.474, 3.763], [5.602, 1.875, 8.394], [12.206, 7.872, 11.657], [1.532, 1.648, 1.979], [10.205, 2.74, 7.321], [2.411, 10.57, 4.125], [2.728, 7.679, 5.944], [6.062, 7.367, 6.223], [5.976, 1.536, 0.453], [9.64, 10.092, 1.815], [8.677, 3.684, 3.948], [8.669, 5.932, 11.565], [4.438, 11.388, 6.786], [3.592, 8.086, 0.107], [10.565, 3.064, 0.884], [0.055, 11.361, 1.75], [13.095, 6.838, 9.494], [10.548, 9.966, 11.043], [5.273, 1.829, 3.984], [1.394, 12.66, 4.963], [5.038, 10.216, 10.601], [0.8, 1.037, 9.819], [6.721, 6.546, 1.489]], "S": [[4.351, 8.035, 11.076], [3.786, 1.567, 7.14], [10.866, 8.493, 5.701], [3.098, 6.011, 7.395], [7.522, 10.865, 2.172], [3.762, 7.072, 4.046], [8.743, 1.291, 6.378], [4.353, 2.902, 10.089], [2.558, 1.893, 13.13], [4.547, 11.322, 4.411], [0.865, 11.986, 6.98], [5.705, 8.484, 0.967], [10.301, 1.929, 9.437], [12.824, 12.428, 10.451], [11.768, 5.399, 4.533], [1.257, 4.19, 10.782], [12.484, 2.144, 4.571], [9.333, 4.649, 1.956], [8.72, 9.153, 10.235], [9.346, 11.349, 4.887], [8.891, 0.826, 2.551], [3.207, 11.197, 9.734], [7.338, 0.1, 10.909], [6.593, 3.382, 2.926], [3.238, 5.887, 0.479], [4.395, 8.921, 7.157], [6.741, 5.392, 12.739], [12.163, 6.027, 13.021], [0.296, 8.792, 8.537], [0.322, 3.86, 7.252], [8.134, 4.416, 9.998], [7.25, 8.929, 5.288], [13.014, 0.353, 0.953], [10.222, 11.071, 12.977], [9.108, 7.954, 1.412], [10.103, 11.661, 8.042], [13.053, 8.157, 3.045], [9.228, 2.059, 12.536], [0.591, 8.925, 12.692], [5.047, 0.399, 2.138], [2.313, 11.209, 1.942], [6.475, 11.915, 7.179], [10.987, 6.115, 9.077], [3.517, 3.177, 3.728], [0.521, 3.708, 2.005], [6.396, 3.8, 7.33], [7.268, 7.119, 8.138], [8.251, 5.539, 5.072], [5.151, 11.137, 12.69], [12.687, 11.778, 3.938]]}}, "run_times": ["melt and quench on the learned potential PET-MAD-S 1.6 (with VASP's single points, to correct its pressure), 6 runs (100 atoms): 2,819 to 5,525 s each on 4 vCPUs (AMD EPYC, Intel Xeon).", "r²SCAN+rVV10 relaxation in VASP, 6 runs (100 atoms): 753 to 1,787 s each on 16 vCPUs (AMD EPYC, Intel Xeon).", "r²SCAN response to a field in VASP, 2 runs (100 atoms): 3,577 to 3,908 s each on 16 vCPUs (AMD EPYC, Intel Xeon).", "r²SCAN+rVV10 force constants in VASP, 2 runs (100 atoms): 520 to 789 s each on 16 vCPUs (AMD EPYC, Intel Xeon).", "r²SCAN+rVV10 elastic constants in VASP, 6 runs (100 atoms): 619 to 1,219 s each on 16 vCPUs (AMD EPYC, Intel Xeon).", "HSE06 levels in VASP, 4 runs (100 atoms): 150 to 275 s each on 16 vCPUs (AMD EPYC).", "r²SCAN optical spectrum in VASP, 4 runs (100 atoms): 534 to 660 s each on 16 vCPUs (AMD EPYC, Intel Xeon).", "r²SCAN response to a field in VASP, with no result, 2 runs: 126 to 132 s each on 16 vCPUs (AMD EPYC)."]}